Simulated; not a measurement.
{"formula": "In6Se7", "space_group": "P2_1/m", "property": "point defect", "of": {"defect": "Se vacancy", "site": ["Se", "2e", 0.1637, 0.25, 0.4938]}, "method": {"name": "HSE06 supercell at one k-point, with the atoms held where r²SCAN+rVV10 left them after a search in PBEsol, and corrected for its size", "program": "VASP 6.6.1, with our DFT code for the band gap and the permittivities, and pydefect 0.10.1 for the correction", "known_error": "Seven anion vacancies' levels were 0.5 eV from measured ones on average; those tests had no host whose gap r²SCAN closes."}, "notes": ["A shallow level's depth isn't the hybrid's own, since the model takes its mass and permittivity from the study in r²SCAN."], "caution": "Some of these results are doubtful; see the notes after them.", "values": {"host_band_gap_eV": 0.31, "stable_charges": [2, 1, 0], "transition_levels": [{"charges": "+2/+1", "above_valence_band_eV": 0.29, "below_conduction_band_eV": 0.01, "kind": "shallow donor"}, {"charges": "+1/0", "above_valence_band_eV": 0.31, "below_conduction_band_eV": 0.0, "kind": "shallow donor"}]}, "structure": {"cell": {"a": 9.465, "b": 4.065, "c": 17.705, "beta": 100.79}, "sites": [["In", "2e", 0.0172, 0.25, 0.1048], ["In", "2e", 0.0679, 0.25, 0.6253], ["In", "2e", 0.328, 0.25, 0.967], ["In", "2e", 0.4709, 0.25, 0.7725], ["In", "2e", 0.6471, 0.25, 0.4529], ["In", "2e", 0.8187, 0.25, 0.6873], ["Se", "2e", 0.1218, 0.25, 0.8412], ["Se", "2e", 0.1637, 0.25, 0.4938], ["Se", "2e", 0.2429, 0.25, 0.2262], ["Se", "2e", 0.5307, 0.25, 0.0933], ["Se", "2e", 0.5559, 0.25, 0.5926], ["Se", "2e", 0.7539, 0.25, 0.3192], ["Se", "2e", 0.8303, 0.25, 0.9674]], "relaxed_in": "r²SCAN+rVV10", "starting_structure": "a calculated one from the Materials Project"}, "ground_state": {"method": "r²SCAN+rVV10", "program": "our DFT code", "energy_above_hull_meV_per_atom": 16, "magnetic_order": "none"}, "notes_on_the_results": {"notes": ["Charges from +2 to −2 were calculated, in a supercell of 78 atoms whose images lie 9.5 Å apart. There, at one mean-value k-point, away from Γ, VASP relaxed 16 defect structures with PBEsol, and then, with r²SCAN+rVV10, the best at each charge that the defect held. A relaxation stops, often at its first step in the second functional, once it is predicted to gain under 4 meV more in the first or 8 meV in the second, and that gain is counted. One that runs out of steps may have up to 50 meV left. The size correction (after Kumagai and Oba) uses a static permittivity of 24 to 55 by axis, from our DFT code's perturbation theory with r²SCAN. That functional gives this crystal a direct gap of only 0.06 eV, so the permittivity is a rough one, from a coarse k-mesh that avoids the points of high symmetry. Of three sites it is on the one that is lowest at a charge of 0, by 0.19 and 0.34 eV in PBEsol. Its other charges were started only there, and on another site its levels may differ. Of the seven sites that Se has, only three were calculated.", "VASP then ran HSE06 on two of the defect's structures and on the perfect cell, with the atoms held. Those are the states that were stable in r²SCAN or might become so, and the hybrid hasn't tested any other charge. The valence-band top is the perfect cell's highest level, moved by r²SCAN's step from its k-point to the true top, and the gap of 0.3 eV is HSE06's by our DFT code.", "As the Fermi level rises through the gap, the defect's charge goes from +2 to +1, then 0. (+2/+1) is shallow: no deeper state of its electron was found, and a hydrogen-like model with a calculated band mass of 0.28 free-electron masses binds it by roughly 0.013 eV. (+1/0) is shallow: no deeper state of its electron was found, and a hydrogen-like model with a calculated band mass of 0.28 free-electron masses binds it by under 0.01 eV. No negative state was found to be stable in the gap.", "Counting from the valence-band top, the study from r²SCAN+rVV10's energies, in the same gap, has (+2/0) at 0.26 eV.", "At a charge of +2, its 3 nearest In (at first 2.65 to 2.76 Å away) move by 0.1 to 0.3 Å outwards.", "No search was made for a distortion that traps its electron on the host's atoms, and one so light is taken to stay free.", "With so narrow a gap in r²SCAN the bands are far from parabolic, so the band mass is rough, and so is a shallow level's depth.", "In r²SCAN+rVV10 the crystal's bands meet or nearly do, so its step to the valence-band top is rough.", "The remaining notes are on the crystal's structure and ground state.", "The ground state's bands, in r²SCAN+rVV10, touch or overlap only slightly, and that functional can close a real gap."]}, "run_times": {"this_property": ["Our DFT code, r²SCAN single point (26 atoms, 16 k-points): 12 s on 4 vCPUs (AMD EPYC 9R05).", "Our DFT code, r²SCAN single point (26 atoms, 60 k-points): 17 s on 16 vCPUs (AMD EPYC).", "Our DFT code, r²SCAN single point with band energies, 4 runs (26 atoms): from 14 s (36 k-points, bands at 22 k-points) to 46 s (36 k-points, bands at 113 k-points) on 16 vCPUs (AMD EPYC), summing to 98 s.", "Our DFT code, HSE06 single point with band energies, 2 runs (26 atoms, 18 k-points): 5.1 min (bands at 5 k-points) and 6.7 min (bands at 2 k-points) on 32 vCPUs (AMD EPYC).", "Our DFT code, r²SCAN DFPT permittivity and Born charges with their ground state (26 atoms, 18 k-points): 13 min on 16 vCPUs (AMD EPYC).", "Our DFT code, r²SCAN DFPT Γ-point phonons with their ground state (26 atoms, 18 k-points): 97 min on 16 vCPUs (AMD EPYC).", "pydefect, finite-size charge corrections, 13 runs: 2 to 4 s each on 4 vCPUs, summing to 43 s.", "Its runs, timed or not, include those on the perfect crystal, and the semilocal search for the defect's structures."]}}